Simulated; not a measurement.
{"formula": "Sc0.5Mg0.5Se", "space_group": "Fm-3m", "property": "random alloy", "of": {"alloy": "Sc1-xMgxSe", "x": 0.5}, "method": {"name": "r²SCAN on a special quasirandom cell of 60 atoms, at 0 K and without the entropy of mixing", "program": "The DFT code, and icet 4.0 for the arrangement", "known_error": "We have no test on such alloys, and in our tests on eight alloys of two metals, the mixing energy missed the measured or fitted one by 17 meV per atom on average, and by 48 in Cu–Au."}, "notes": ["Sc and Mg differ by an odd number of valence electrons. The cell has no spin and no defect to compensate that, where a real alloy may trap or compensate its carriers.", "Neither end member was found to have moments, and the cell was calculated without spin.", "The distances are means over each shared site's 6 nearest atoms."], "structure": {"cell": {"a": 5.473}, "sites": [[{"Sc": 0.5, "Mg": 0.5}, "4a", 0, 0, 0], ["Se", "4b", 0.5, 0.5, 0.5]], "relaxed_in": "r²SCAN", "starting_structure": "one between the relaxed ScSe and MgSe, both begun in the structure of ScSe, which is a measured one from the Crystallography Open Database"}, "values": {"mixing_energy_meV_per_atom": 42.2, "interaction_parameter_eV_per_shared_site": 0.337, "formation_energy_eV_per_atom": -1.59, "density_g_per_cm3": 4.6, "volume_Å3_per_atom": 20.49, "volume_above_vegards_law_percent": 0.3, "mean_nearest_neighbour_distances_Å": {"Sc–Se": 2.76, "Mg–Se": 2.72}}, "ground_state": {"method": "r²SCAN", "program": "dft", "energy_above_hull_meV_per_atom": 67}, "notes_on_the_results": {"notes": ["The cell has no gap in r²SCAN, so HSE06 wasn't run.", "Among measured and predicted phases the hull is of Sc5Se6 (C2/m), MgSe (P6_3mc) and Mg, and lies 25 meV per atom below the end members in this structure, from which the mixing energy is taken.", "The mixing energy takes the end members on the cell's own k-points, and would be 42.2 meV per atom with them on their usual meshes. In our tests on small cells of metals, the k-points left errors of up to 4 meV per atom in the mixing energy.", "The structure is the supercell's average, in ScSe's symmetry, and the atoms lie up to 0.20 Å from its sites. A learned potential took the relaxation's first steps, and DFT finished it.", "The formation energy is relative to hcp Mg, hcp Sc (ferromagnetic in r²SCAN, unlike the real metal; the moments lower that metal by about 40 meV per Sc atom) and trigonal Se.", "The MgSe on the hull lies 11 meV per atom below a measured form, which is in space group Fm-3m (COD 9008673)."]}, "run_times": {"this_property": ["r²SCAN single point, 8 runs: from 3 s (2 atoms, 6×6×6 k-mesh, spin-polarised) to 6 s (4 atoms, 864 k-points, spin-polarised, light settings) on 4 vCPUs (AMD EPYC), summing to 36 s.", "r²SCAN relaxation, 2 runs (2 atoms): 5 s (13×13×13 k-mesh, 4 steps) and 6 s (17×17×17 k-mesh, 2 steps) on 4 vCPUs (AMD EPYC).", "r²SCAN single point with band energies (2 atoms, 10×10×10 k-mesh, bands at 177 k-points): 4 s on 4 vCPUs (AMD EPYC).", "The learned potential PET-MAD, first guess at the structure, which DFT may not use (2 atoms): 9 s on 4 vCPUs (Intel Xeon).", "r²SCAN single point, 5 runs (2 atoms): from 3 s (7×7×7 k-mesh, spin-polarised) to 17 s (2,880 k-points) on 4 vCPUs (Intel Xeon), summing to 44 s.", "r²SCAN single point (60 atoms, 96 k-points): 2.2 min on 16 vCPUs (AMD EPYC).", "r²SCAN relaxation, 3 runs (2 atoms): from 4 s (5×5×5 k-mesh, 2 steps) to 5 s (6×6×6 k-mesh, 5 steps) on 4 vCPUs (Intel Xeon), summing to 14 s.", "r²SCAN relaxation (60 atoms, 36 k-points, 6 steps): 2.6 min on 16 vCPUs (AMD EPYC).", "r²SCAN single point with band energies, 5 runs (2 atoms, 6×6×6 k-mesh): from 2 s (bands at 11 k-points) to 6 s (bands at 68 k-points) on 4 vCPUs, summing to 21 s.", "The learned potential PET-MAD, relaxations of the shaken end members, with the choice of their supercell (60 atoms): 30 s on 4 vCPUs (AMD EPYC).", "icet and the learned potential PET-MAD, search for a special quasirandom structure, and its relaxation to start DFT from (60 atoms): 25 s on 4 vCPUs (AMD EPYC).", "Together these used 90 vCPU-minutes.", "Its runs, timed or not, include those on its pure end members."]}}